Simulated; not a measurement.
{"formula": "V2CoRh9", "space_group": "P4/mmm", "property": "relaxed structure and formation energy", "method": {"name": "r²SCAN", "program": "dft", "known_error": "On magnetic metals in our tests, it missed measured formation enthalpies by 0.08 eV per atom and volumes by 2% on average. Its competing phases and elements may have used any of our builds. Put on one zero, their energies agreed within 0.13 meV per atom in nine of ten, but about one magnetic run in fifty ended in another state."}, "notes": ["A learned potential took the relaxation's first steps, and DFT finished it. No distortion of lower symmetry was looked for, except any that an order of spins or orbitals brings, so the crystal may be unstable against one.", "The hull is built from a list of measured and predicted phases of these elements, in the same method. Most of those were relaxed by a learned potential and then loosely by DFT, which in a few left the potential's cell as it was.", "In our tests the cohesive energies of 22 transition metals missed by 0.4 eV per atom on average, and a compound carries its elements' errors in proportion.", "The states at the Fermi level are averaged over about 0.1 eV.", "A label such as Rh1 counts that element's sites, in the structure's order.", "The formation energy is relative to bcc V, ferromagnetic fcc Co (lower in r²SCAN than its usual form) and fcc Rh.", "Our list of phases has no other structure of this formula, so none was compared.", "r²SCAN puts the magnetic metals Cr, Fe and Co too low in energy beside many of their compounds, so one that has been made can seem unstable, most of all where that element is among its competing phases. In our tests, the formation energies of CoSb, Co₂P, Zr₂Co, HfCo₂, FeGe, FeSi and Cr₃Si lay about 0.1 to 0.2 eV per atom above measured ones, but those of Pt's alloys with Cr or Fe (CrPt₃, FePt, FePt₃ and Fe₃Pt) lay about as far below.", "r²SCAN can give a metal moments that are too large, or that the real one lacks, and can choose the wrong order."], "values": {"formation_energy_eV_per_atom": -0.271, "energy_above_hull_meV_per_atom": 20, "cohesive_energy_eV_per_atom": 5.52, "band_gap_eV": 0.0, "states_at_fermi_level_per_eV_per_atom": 0.72, "unenhanced_sommerfeld_coefficient_mJ_per_K2_per_mol_of_atoms": 1.7, "density_g_per_cm3": 11.24, "volume_Å3_per_atom": 13.39, "magnetic_order": "antiferromagnetic", "kind_of_order_is_decided_in_this_method": true, "net_moment_μB_per_formula_unit": 0.0, "dimensions_of_bonding": 3, "is_polar": false, "nearest_neighbours_Å": {"V–Rh": 2.61, "Rh–Rh": 2.65, "Co–Rh": 2.67}, "neighbours": {"V": "12 Rh (4 at 2.61, 4 at 2.67 and 4 at 2.70 Å) [cuboctahedron]", "Co": "12 Rh (4 at 2.67 and 8 at 2.69 Å) [cuboctahedron]", "Rh1": "4 Co at 2.67 Å and 8 Rh at 2.69 Å [cuboctahedron]", "Rh2": "8 Rh (4 at 2.66 and 4 at 2.67 Å) and 4 V at 2.70 Å [cuboctahedron]", "Rh3": "8 Rh (4 at 2.65 and 4 at 2.66 Å) and 4 V at 2.67 Å [cuboctahedron]", "Rh4": "2 V at 2.61 Å, 8 Rh (2 at 2.65, 4 at 2.67 and 2 at 2.69 Å) and 2 Co at 2.69 Å [cuboctahedron]"}, "shortest_distances_of_other_pairs_Å": {"V–Co": 3.72, "V–V": 3.77, "Co–Co": 3.77}, "lowest_mixture_of_other_formulas": [{"formula": "VRh5", "space_group": "Cmmm", "share_of_atoms": 0.536, "formation_energy_eV_per_atom": -0.291, "structure_is_from": "OQMD"}, {"formula": "VRh3", "space_group": "P6_3/mmc", "share_of_atoms": 0.309, "formation_energy_eV_per_atom": -0.424, "structure_is_from": "the Materials Project"}, {"formula": "Co7Rh6", "space_group": "R-3m", "share_of_atoms": 0.155, "formation_energy_eV_per_atom": -0.029, "structure_is_from": "our own calculations"}], "energy_above_that_mixture_meV_per_atom": 20}, "structure": {"cell": {"a": 3.77, "c": 11.3}, "sites": [["V", "2g", 0, 0, 0.3292], ["Co", "1a", 0, 0, 0], ["Rh", "1c", 0.5, 0.5, 0], ["Rh", "2e", 0, 0.5, 0.5], ["Rh", "2h", 0.5, 0.5, 0.3344], ["Rh", "4i", 0, 0.5, 0.1693]], "relaxed_in": "r²SCAN", "before_relaxation": {"source": "a calculated one from the Alexandria database", "space_group": "P4/mmm", "cell": {"a": 3.803, "c": 11.404}, "sites": [["V", "2g", 0, 0, 0.3306], ["Co", "1a", 0, 0, 0], ["Rh", "1c", 0.5, 0.5, 0], ["Rh", "2e", 0, 0.5, 0.5], ["Rh", "2h", 0.5, 0.5, 0.3336], ["Rh", "4i", 0, 0.5, 0.1677]]}}, "notes_on_the_results": {"notes": ["The VRh₃ in the mixture lies 9 meV per atom below a measured form, which is in space group Pm-3m (COD 1523066)."]}, "run_times": {"relaxation_and_ground_state": ["The learned potential PET-OMat, first guess at the structure, which DFT may not use (12 atoms): 14 s on 4 vCPUs (AMD EPYC).", "r²SCAN single point, 5 runs (12 atoms): from 10 s (288 k-points, light settings) to 24 s (432 k-points, spin-polarised, light settings) on 4 vCPUs (AMD EPYC), summing to 88 s.", "r²SCAN single point, 10 runs (spin-polarised): from 16 s (24 atoms, 144 k-points, light settings) to 99 s (48 atoms, 108 k-points, light settings) on 16 vCPUs (AMD EPYC), summing to 6.2 min.", "r²SCAN relaxation, 5 runs (spin-polarised): from 19 s (12 atoms, 256 k-points, 5 steps) to 58 s (24 atoms, 400 k-points, 4 steps) on 16 vCPUs (AMD EPYC), summing to 2.8 min.", "r²SCAN single point (24 atoms, 507 k-points, spin-polarised): 7.8 min on 16 vCPUs (AMD EPYC).", "r²SCAN relaxation (24 atoms, 507 k-points, spin-polarised, 4 steps): 5.7 min on 32 vCPUs (AMD EPYC).", "r²SCAN single point with band energies (24 atoms, 400 k-points, bands at 152 k-points, spin-polarised): 1.9 min on 16 vCPUs (AMD EPYC).", "Together these used 8.1 vCPU-hours."]}}